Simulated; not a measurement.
{"formula": "Pd5AgP", "space_group": "P4/mmm", "property": "phonon spectrum", "method": {"name": "harmonic phonons by finite displacements in r²SCAN", "program": "The DFT code for the forces and phonopy 4.13 for the interpolation, with our own scripts for the force constants and sums", "known_error": "In our tests on crystals that r²SCAN makes metals without moments, the entropy at 298 K was typically 2% from the measured one and at worst 13% too low (13 crystals), the highest optical frequency at Γ, without any longitudinal shift, typically 4% and at worst 14% (14), and the zone's boundary wasn't tested."}, "notes": ["The force constants are from frozen waves at 6 distinct wavevectors, on a superlattice that is at least 7 Å across.", "The electrons are smeared by 0.15 eV, which weakens any anomaly that comes from the Fermi surface.", "On a superlattice under 10 Å across the displacements may be off by 5% or more, since it has few of the long waves on which they rest.", "The sums over the modes are given whether or not the crystal survives to each temperature, and leave out anharmonicity, thermal expansion and the electrons' part.", "The k-points can move a metal's low modes far: in our tests a denser mesh raised one by half in one metal, and made a large imaginary one real in another.", "An instability that the Fermi surface causes between the calculated wavevectors could be missed, as could a weak one to a uniform strain.", "The Debye temperature is that of a Debye spectrum with the same mean frequency, and can lie far from the usual one, which rests on the sound waves.", "The dispersion's lines are in the reciprocal axes of the conventional cell, and run from Γ up to the wave that doubles the primitive cell. A point with * is interpolated, which is least sure for the lowest branches, and can make a real mode imaginary. On a superlattice under 10 Å across, a low mode with * can be off by half or more, as one was in our test of HfVGe."], "structure": {"cell": {"a": 3.931, "c": 6.917}, "sites": [["Pd", "1a", 0, 0, 0], ["Pd", "4i", 0, 0.5, 0.2992], ["Ag", "1c", 0.5, 0.5, 0], ["P", "1b", 0, 0, 0.5]], "relaxed_in": "r²SCAN", "starting_structure": "a calculated one from the Materials Project"}, "values": {"has_imaginary_modes": false, "highest_frequency_cm-1": 322, "optical_frequencies_at_gamma_cm-1": [73, 73, 100, 100, 101, 125, 154, 154, 169, 173, 184, 185, 185, 185, 185, 273, 273, 317], "frequencies_at_zone_boundary_cm-1": {"Z": [33, 33, 57, 57, 98, 105, 105, 115, 116, 130, 165, 165, 168, 168, 168, 195, 195, 198, 264, 264, 315], "M": [54, 58, 63, 72, 72, 90, 108, 112, 116, 116, 139, 139, 158, 174, 188, 200, 200, 211, 285, 320, 320], "A": [54, 57, 63, 72, 72, 89, 97, 97, 110, 122, 150, 162, 162, 171, 192, 192, 192, 213, 282, 321, 321], "X": [71, 79, 105, 111, 112, 121, 126, 127, 130, 135, 146, 148, 156, 160, 161, 164, 169, 186, 261, 287, 322], "R": [75, 94, 99, 110, 111, 121, 125, 128, 132, 136, 146, 151, 154, 157, 161, 171, 172, 178, 257, 278, 322]}, "dispersion_cm-1": {"(ζ, 0, 0)": {"ζ = 0": [0, 0, 0, 73, 73, 100, 100, 101, 125, 154, 154, 169, 173, 184, 185, 185, 185, 185, 273, 273, 317], "ζ = 1/8*": [18, 30, 46, 78, 79, 102, 103, 105, 124, 151, 155, 166, 168, 182, 182, 183, 183, 190, 271, 280, 313], "ζ = 1/4*": [37, 59, 84, 89, 95, 101, 111, 117, 123, 143, 152, 158, 165, 173, 175, 176, 184, 189, 267, 297, 302], "ζ = 3/8*": [57, 85, 89, 105, 110, 114, 124, 125, 125, 136, 140, 159, 160, 162, 165, 166, 179, 186, 263, 292, 314], "ζ = 1/2": [71, 79, 105, 111, 112, 121, 126, 127, 130, 135, 146, 148, 156, 160, 161, 164, 169, 186, 261, 287, 322]}, "(ζ, ζ, 0)": {"ζ = 0": [0, 0, 0, 73, 73, 100, 100, 101, 125, 154, 154, 169, 173, 184, 185, 185, 185, 185, 273, 273, 317], "ζ = 1/8*": [27, 28, 70, 72, 93, 100, 103, 113, 123, 150, 152, 162, 167, 172, 176, 186, 188, 191, 277, 279, 309], "ζ = 1/4*": [47, 60, 65, 96, 108, 118, 118, 124, 132, 132, 137, 139, 149, 168, 175, 184, 195, 196, 293, 293, 295], "ζ = 3/8*": [58, 59, 85, 87, 92, 95, 102, 112, 114, 121, 137, 141, 168, 168, 183, 190, 198, 206, 286, 312, 313], "ζ = 1/2": [54, 58, 63, 72, 72, 90, 108, 112, 116, 116, 139, 139, 158, 174, 188, 200, 200, 211, 285, 320, 320]}, "(0, 0, ζ)": {"ζ = 0": [0, 0, 0, 73, 73, 100, 100, 101, 125, 154, 154, 169, 173, 184, 185, 185, 185, 185, 273, 273, 317], "ζ = 1/8*": [10, 10, 28, 71, 71, 101, 101, 103, 126, 155, 155, 161, 173, 181, 181, 188, 189, 189, 272, 272, 317], "ζ = 1/4*": [20, 20, 56, 66, 66, 103, 103, 108, 127, 147, 157, 157, 171, 176, 176, 192, 192, 193, 269, 269, 316], "ζ = 3/8*": [29, 29, 60, 60, 81, 105, 105, 113, 128, 131, 161, 161, 169, 172, 172, 194, 194, 197, 265, 265, 315], "ζ = 1/2": [33, 33, 57, 57, 98, 105, 105, 115, 116, 130, 165, 165, 168, 168, 168, 195, 195, 198, 264, 264, 315]}}, "density_of_states": {"bin_width_cm-1": 20, "percent_of_modes": [0, 1, 3, 8, 10, 15, 10, 12, 14, 11, 1, 0, 0, 3, 6, 4, 1]}, "mean_frequency_cm-1": 153, "mean_frequency_by_element_cm-1": {"Pd": 135, "Ag": 133, "P": 269}, "debye_temperature_of_the_mean_frequency_K": 294, "widest_gap_cm-1": 44, "branch_groups": [{"branches": 18, "range_cm-1": [0, 213], "kinetic_energy_percent": {"Pd": 81, "Ag": 17}}, {"branches": 3, "range_cm-1": [257, 322], "kinetic_energy_percent": {"P": 85, "Pd": 15}}], "zero_point_energy_meV_per_atom": 28.5, "vibrational_free_energy_meV_per_atom": {"50 K": 28, "100 K": 24, "200 K": 3, "298 K": -29, "600 K": -170, "1000 K": -417}, "vibrational_entropy_J_per_K_mol_atoms": {"50 K": 3.9, "100 K": 12.7, "200 K": 26.5, "298 K": 35.7, "600 K": 52.6, "1000 K": 65.3}, "isochoric_heat_capacity_J_per_K_mol_atoms": {"50 K": 8.2, "100 K": 16.9, "200 K": 22.3, "298 K": 23.6, "600 K": 24.6, "1000 K": 24.8}, "isochoric_specific_heat_at_298_K_J_per_g_K": 0.247, "mean_on_site_force_constant_N_per_m": {"Pd": 129, "Ag": 123, "P": 139}, "rms_displacement_along_one_axis_at_298_K_Å": {"Pd": 0.083, "Ag": 0.082, "P": 0.079}, "rms_displacement_along_one_axis_at_0_K_Å": {"Pd": 0.037, "Ag": 0.037, "P": 0.048}, "rms_displacement_by_axis_at_298_K_Å": {"Pd": {"c": 0.079, "perpendicular to c": 0.085}, "Ag": {"c": 0.079, "perpendicular to c": 0.084}, "P": {"c": 0.083, "perpendicular to c": 0.076}}}, "ground_state": {"method": "r²SCAN", "program": "dft", "energy_above_hull_meV_per_atom": 6, "magnetic_order": "none"}, "notes_on_the_results": {"notes": ["The zone's boundary is listed only where a wave doubles the cell. The softest mode there has 78% of its kinetic energy on Pd and 22% on Ag, and moves the atoms mostly perpendicular to c."]}, "run_times": {"this_property": ["r²SCAN single point (7 atoms, 800 k-points): 20 s on 4 vCPUs (Intel Xeon).", "r²SCAN single point, 24 runs: from 22 s (7 atoms, 800 k-points) to 1.8 min (14 atoms, 400 k-points) on 16 vCPUs, summing to 22 min.", "phonopy, phonon spectrum and thermal properties from given force constants (7 atoms): 2 s on 4 vCPUs (AMD EPYC).", "phonopy, phonon density of states from given force constants (7 atoms): 2 s on 4 vCPUs (AMD EPYC).", "phonopy, phonon dispersion from given force constants (7 atoms): 2 s on 4 vCPUs (AMD EPYC).", "Together these used 5.9 vCPU-hours."]}}